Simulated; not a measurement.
{"formula": "CaAu9Bi2", "space_group": "P6_3/mmc", "property": "optical response and colour of a metal", "method": {"name": "r²SCAN", "program": "dft", "known_error": "In our tests on 21 metals, its reflectance near 633 nm missed the measured one by 4 percentage points in the median, but by 19 to 28 in copper, TiN and AuAl₂, and in an earlier test by 38 in VN."}, "notes": ["The spectrum is that of independent particles, without local fields or spin–orbit coupling. The free electrons' damping isn't calculated, but taken as 0.1 eV. The transitions between bands are smeared by 0.1 eV, and their lifetimes, which would smooth peaks and dips, are left out.", "A reflectance is a flat surface's at normal incidence, and the colour is that of its mirror reflection in daylight. They and ε are means over polarisations. The film is free-standing and has that mean ε, and the sunlight is AM1.5G. The sphere is far smaller than the wavelength, and a value for a range is a mean over photon energy. The dip is the lowest clear local minimum from 390 to 750 nm, and its place is only rough.", "r²SCAN puts the filled d bands of Au too high, so any transitions from them begin too low, in a true metal by some tenths of an eV.", "The lowest plasmon is taken as the first energy at which ε₁ rises through zero with an ε₂ under 2, or under 5 if that zero is sharp. The strongest peak of energy loss can lie far higher. Over 8 eV ε₁ often grazes zero, so the plasmon can be many eV wide, and another zero could have counted. Its energy hasn't been tested against measurement."], "values": {"unscreened_plasma_energy_of_free_electrons_eV": 3.32, "polarisation_of_plasmon_and_onset": "none, as they are those of the mean ε", "lowest_plasmon_eV": 10.77, "interband_onset_eV": null, "reflectance_percent": {"450 nm": 51, "550 nm": 54, "633 nm": 58, "650 nm": 58}, "permittivity_at_633_nm": {"ε1": -2.5, "ε2": 21}, "dip_in_reflectance": {"wavelength_nm": 420, "reflectance_percent": 51}, "interband_ε2": {"0.5 eV": 91, "0.75 eV": 70, "1 eV": 42, "1.25 eV": 30, "1.5 eV": 25, "2 eV": 20, "3 eV": 15, "5 eV": 5.5}, "plasmonic_quality_−ε1/ε2_at_633_nm": 0.12, "colour_CIELAB": {"L*": 79, "a*": 0, "b*": 4, "C*": 4}, "sunlight_absorbed_by_an_opaque_piece_percent": 39, "daylight_through_a_10_nm_film_percent": 24, "width_of_hyperbolic_range_eV": 0.0, "absorption_of_a_small_sphere_in_water_um2_per_um3": {"400 to 700 nm": 16, "700 to 1350 nm": 5.1}, "mean_interband_ε2_from_800_to_2500_nm": 48}, "structure": {"cell": {"a": 5.593, "c": 18.719}, "sites": [["Ca", "2c", "1/3", "2/3", 0.25], ["Au", "2a", 0, 0, 0], ["Au", "2b", 0, 0, 0.25], ["Au", "2d", "1/3", "2/3", 0.75], ["Au", "12k", 0.1676, 0.3352, 0.6265], ["Bi", "4f", "1/3", "2/3", 0.0287]], "relaxed_in": "r²SCAN", "starting_structure": "a calculated one from the Alexandria database"}, "ground_state": {"method": "r²SCAN", "program": "dft", "energy_above_hull_meV_per_atom": 34, "magnetic_order": "none"}, "notes_on_the_results": {"notes": ["With the transitions between bands, the lowest plasmon lies at 10.77 eV, where the mean ε₁ rises through zero and ε₂, with the free electrons' part, is 1.7.", "The mean ε₂ of the transitions between bands is already over 1 at 0.3 eV, the lowest energy that is looked at, so no onset is given. A clear window, in which it stays under 1 just above the plasmon, is looked for only where the plasmon lies under 5 eV.", "At 633 nm, depending on the polarisation, it reflects 57% across c and 59% along c, a contrast of 2 points.", "The absorption of a small sphere of it in water has no strong, clear peak between 0.5 and 5 eV, but rises to 95 μm² per μm³ by 5 eV. The sphere's plasmon needs ε₁ near −3.5 and a small ε₂.", "From 1.65 eV to 1.93 eV, ε₁ is negative for one polarisation and positive for another, and that is the widest of several such stretches. But to count as hyperbolic it has to be larger in size than ε₂ in both, and no such range is 0.05 eV wide. Within that stretch it comes nearest at 1.76 eV, where ε is 2.1 + 22i across c and −11 + 20i along c."]}, "run_times": {"this_property": ["r²SCAN single point with independent-particle optics (24 atoms, 192 k-points, 368 bands, k·p interpolation between the k-points): 48 s on 16 vCPUs (AMD EPYC)."]}}